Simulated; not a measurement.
{"formula": "BiAlS3", "space_group": "Ama2", "property": "relaxed structure and formation energy", "method": {"name": "r²SCAN+rVV10", "program": "dft", "known_error": "On layered crystals in our tests, it missed measured formation enthalpies by 0.08 eV per atom and volumes by 1.9% on average. Its competing phases and elements may have used any of our builds. Put on one zero, their energies agreed within 0.13 meV per atom in nine of ten, but about one magnetic run in fifty ended in another state."}, "notes": ["A learned potential took the relaxation's first steps, and DFT finished it. No distortion of lower symmetry was looked for, except any that an order of spins or orbitals brings, so the crystal may be unstable against one.", "The values with spin–orbit coupling rest on a further run, with no atom moved. All the others leave it out. In our tests on four compounds of Pb, formation energies lay 0.12 eV per atom below measured enthalpies on average without the coupling, and 0.03 below with it.", "The hull is built from a list of measured and predicted phases of these elements, in the same method. Most of those were relaxed by a learned potential and then loosely by DFT, which in a few left the potential's cell as it was.", "Without spin–orbit coupling, which lowers free atoms of Tl, Pb, Bi and Po, the cohesive energy is too high.", "A label such as S1 counts that element's sites, in the structure's order.", "The formation energy is relative to rhombohedral Bi, fcc Al and orthorhombic S₈.", "Without spin–orbit coupling, the gap in r²SCAN+rVV10 of a compound of Pb, Bi or Po can be far wider than the real one, as it is in PbTe and Bi₂Te₃.", "With spin–orbit coupling a gap in r²SCAN+rVV10 is usually too narrow, so it needn't be nearer the real one than the gap without."], "caution": "Some of these results are doubtful; see the notes after them.", "structure": {"cell": {"a": 3.872, "b": 21.323, "c": 6.219}, "sites": [["Bi", "4b", 0.25, 0.1634, 0], ["Al", "4b", 0.25, 0.3862, 0.0546], ["S", "4b", 0.25, 0.0711, 0.7024], ["S", "4b", 0.25, 0.29, 0.2064], ["S", "4b", 0.25, 0.4066, 0.7055]], "relaxed_in": "r²SCAN+rVV10", "before_relaxation": {"source": "a calculated one from the Alexandria database", "space_group": "Ama2", "cell": {"a": 3.899, "b": 23.372, "c": 6.346}, "sites": [["Bi", "4b", 0.25, 0.1709, 0], ["Al", "4b", 0.25, 0.3741, 0.0592], ["S", "4b", 0.25, 0.0854, 0.704], ["S", "4b", 0.25, 0.2863, 0.2118], ["S", "4b", 0.25, 0.391, 0.713]]}}, "values": {"formation_energy_eV_per_atom": -0.806, "energy_above_hull_meV_per_atom": 50, "cohesive_energy_eV_per_atom": 3.91, "band_gap_eV": 2.26, "gap_is_direct": false, "least_direct_gap_eV": 2.5, "density_g_per_cm3": 4.3, "volume_Å3_per_atom": 25.67, "magnetic_order": "none", "formation_energy_with_spin_orbit_eV_per_atom": -0.738, "band_gap_with_spin_orbit_eV": 1.67, "least_direct_gap_with_spin_orbit_eV": 1.93, "dimensions_of_bonding": 2, "is_polar": true, "nearest_neighbours_Å": {"Al–S": 2.21, "Bi–S": 2.7}, "neighbours": {"Bi": "6 S at 2.70 to 2.99 Å [BiS₆ octahedron, uneven bonds, angles 79 to 107°]", "Al": "4 S (1 at 2.21, 1 at 2.26 and 2 at 2.33 Å) [AlS₄ tetrahedron, angles 101 to 126°]", "S1": "2 Al at 2.33 Å (112° apart) and 1 Bi at 2.70 Å", "S2": "1 Al at 2.26 Å and 3 Bi (2 at 2.84 and 1 at 2.99 Å)", "S3": "1 Al at 2.21 Å and 2 Bi at 2.76 Å"}, "shortest_distances_of_other_pairs_Å": {"Bi–Al": 3.54, "Bi–Bi": 3.87, "Al–Al": 3.87}, "lowest_mixture_of_other_formulas": [{"formula": "Al2S3", "space_group": "I4_1/amd", "share_of_atoms": 0.5, "formation_energy_eV_per_atom": -1.26, "structure_is_from": "the Materials Project"}, {"formula": "Bi2S3", "space_group": "Pnma", "share_of_atoms": 0.5, "formation_energy_eV_per_atom": -0.454, "structure_is_from": "the Materials Project"}], "energy_above_that_mixture_meV_per_atom": 50}, "notes_on_the_results": {"notes": ["In a separate calculation of its elastic constants at 0 K, a strain lowered the structure's energy, so it came out mechanically unstable. These values are for it undistorted.", "Through its 6 S, Bi shares edges with 2 Bi and 2 Al, and corners with 4 Bi (Bi–S–Bi 126°) and 3 Al. Through its 4 S, Al shares edges with 2 Bi, and corners with 3 Bi and 2 Al (Al–S–Al 112°).", "The strongest bonds, judged by their lengths, form layers, and the shortest contact between those is S–S at 3.60 Å.", "Learned potentials relaxed some other structures of this formula and put them higher, and DFT didn't calculate them, so one may still be lower.", "No moments survive from a start with parallel spins.", "The band gap is indirect, from a point near k = (0.18, 0, 0) to the zone-boundary point k = (0, 1, 0). The least direct gap lies at the zone-boundary point k = (0, 1, 0). Here k is in the reciprocal axes of the conventional cell."]}, "run_times": {"relaxation_and_ground_state": ["The learned potential PET-MAD, first guess at the structure, which DFT may not use (10 atoms): 19 s on 4 vCPUs (Intel Xeon).", "r²SCAN+rVV10 single point, 2 runs (10 atoms): 5 s (32 k-points) and 8 s (36 k-points, spin-polarised) on 4 vCPUs.", "r²SCAN+rVV10 relaxation, 3 runs (10 atoms): from 15 s (144 k-points, 2 steps) to 32 s (40 k-points, 5 steps) on 4 vCPUs (AMD EPYC), summing to 63 s.", "r²SCAN+rVV10 single point with band energies, 2 runs (10 atoms, 40 k-points): 13 s (bands at 62 k-points) and 16 s (bands at 17 k-points) on 4 vCPUs (Intel Xeon).", "r²SCAN+rVV10+SOC single point with band energies, 2 runs (10 atoms, 32 k-points): 11 s (bands at 13 k-points) and 11 s (with a search for the band edges over many further k-points) on 16 vCPUs (AMD EPYC).", "Together these used 14 vCPU-minutes."]}}